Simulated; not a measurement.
{"formula": "MoSeS", "space_group": "P-3m1", "property": "point defect", "of": {"defect": "S vacancy"}, "method": {"name": "HSE06 supercell at one k-point, with the atoms held where r²SCAN+rVV10 left them after a search in PBEsol, and corrected for its size", "program": "VASP 6.6.1, with our DFT code for the band gap and the permittivities, and pydefect 0.10.1 for the correction", "known_error": "Seven anion vacancies' levels were 0.5 eV from measured ones on average."}, "notes": ["Charges from +2 to −2 were calculated, in a supercell of 54 atoms whose images lie 9.7 Å apart. There, at one mean-value k-point, away from Γ, VASP relaxed nine defect structures with PBEsol, and then, with r²SCAN+rVV10, the best at each charge that the defect held. A relaxation stops, often at its first step in the second functional, once it is predicted to gain under 4 meV more in the first or 8 meV in the second, and that gain is counted. One that runs out of steps may have up to 50 meV left. The size correction (after Kumagai and Oba) uses a static permittivity of 6.3 to 15.8 by axis."], "caution": "The crystal's structure or ground state is in some doubt; see the notes after the results.", "values": {"host_band_gap_eV": 1.26, "stable_charges": [0, -1], "transition_levels": [{"charges": "0/-1", "above_valence_band_eV": 0.92, "below_conduction_band_eV": 0.35}]}, "structure": {"cell": {"a": 3.238, "c": 12.775}, "sites": [["Mo", "2d", "1/3", "2/3", 0.2401], ["Se", "2d", "1/3", "2/3", 0.6276], ["S", "2d", "1/3", "2/3", 0.8791]], "relaxed_in": "r²SCAN+rVV10", "starting_structure": "a calculated one from the Open Quantum Materials Database"}, "ground_state": {"method": "r²SCAN+rVV10", "program": "our DFT code", "energy_above_hull_meV_per_atom": 10, "magnetic_order": "none"}, "notes_on_the_results": {"notes": ["VASP then ran HSE06 on three of the defect's structures and on the perfect cell, with the atoms held. Those are the states that were stable in r²SCAN or might become so, and the hybrid hasn't tested any other charge. The valence-band top is the perfect cell's highest level, moved by r²SCAN's step from its k-point to the true top, and the gap of 1.3 eV is HSE06's by our DFT code.", "As the Fermi level rises through the gap, the defect's charge goes from 0 to −1. (0/−1) lies 0.92 eV above the valence-band top and 0.35 eV below the conduction-band bottom. No positive state was found to be stable in the gap.", "Counting from the valence-band top, the study from r²SCAN+rVV10's energies, in the same gap, has (0/−1) at 0.95 eV.", "At a charge of 0, its 3 nearest Mo (at first 2.41 Å away) move by under 0.05 Å on average. At a charge of −1, with one unpaired electron and 86% of the atoms' spin on three Mo, its 3 nearest Mo (at first 2.41 Å away) move by under 0.05 Å on average.", "The remaining notes are on the crystal's structure and ground state.", "At its size, the gap in r²SCAN+rVV10 is typically 20 to 40% too narrow, by our tests, and can be under half the real one."]}, "run_times": {"this_property": ["Our DFT code, r²SCAN single point, 2 runs (6 atoms): 5 s (98 k-points) and 9 s (432 k-points) on 4 vCPUs.", "Our DFT code, r²SCAN single point with band energies, 3 runs (6 atoms, 225 k-points): from 5 s (bands at 21 k-points) to 13 s (bands at 179 k-points) on 4 vCPUs (AMD EPYC), summing to 26 s.", "Our DFT code, HSE06 single point with band energies (6 atoms, 225 k-points, bands at 1 k-point): 59 s on 16 vCPUs (AMD EPYC).", "Our DFT code, HSE06 single point (6 atoms, 225 k-points): 38 s on 16 vCPUs (AMD EPYC).", "Our DFT code, r²SCAN single point with band energies (6 atoms, 225 k-points, bands at 4 k-points): 6 s on 4 vCPUs (AMD EPYC).", "Our DFT code, r²SCAN DFPT Γ-point phonons, permittivity and Born charges with their ground state (6 atoms, 225 k-points, further k-points of its own for the field's response): 25 s on 16 vCPUs (AMD EPYC).", "pydefect, finite-size charge corrections, 11 runs: 2 to 3 s each on 4 vCPUs, summing to 27 s.", "Its runs, timed or not, include those on the perfect crystal, and the semilocal search for the defect's structures."]}}